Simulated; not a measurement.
{"formula": "Ag2BiScS4", "space_group": "P2/m", "property": "refractive index and optical absorption", "method": {"name": "r²SCAN with spin–orbit coupling, by independent particles, with the shift that would give HSE06's gap without the coupling, and without excitons, local fields or phonons", "program": "dft", "known_error": "In our tests it missed 15 measured gaps of compounds of Tl, Pb or Bi by 0.4 eV on average, mostly too low, and eight refractive indices were 4% too high."}, "notes": ["Each transition is smeared by 0.1 eV, which limits how well an onset is placed.", "The remaining notes are on the crystal's structure and ground state.", "r²SCAN puts Cu's and Ag's filled d levels too high, so such a compound's gap is typically 0.6 to 1.1 eV too narrow, and can close.", "With spin–orbit coupling a gap in r²SCAN is usually too narrow, so it needn't be nearer the real one than the gap without."], "caution": "Some of these results are doubtful; see the notes after them.", "values": {"refractive_index_at_long_wavelengths": 3.33, "electronic_permittivity": 11.1, "refractive_index_at_589_nm": 4.53, "refractive_index_at_589_nm_by_polarisation": {"nearly perpendicular to the bc plane": 3.94, "along b": 4.6, "at 9° from c": 5.0}, "birefringence_at_long_wavelengths": 0.351, "birefringence_at_589_nm": 1.06, "abbe_number": null, "onset_of_direct_absorption_at_1_per_μm_eV": 1.99, "onset_above_band_gap_eV": 0.77, "onset_of_direct_absorption_at_10_per_μm_eV": 2.19, "direct_absorption_at_589_nm_per_μm": 3.3, "efficiency_of_an_ideal_solar_cell_0.5_μm_thick_by_direct_absorption_percent": 12.5}, "structure": {"cell": {"a": 6.721, "b": 3.889, "c": 6.847, "beta": 110.7}, "sites": [["Ag", "1a", 0, 0, 0], ["Ag", "1f", 0, 0.5, 0.5], ["Bi", "1e", 0.5, 0.5, 0], ["Sc", "1g", 0.5, 0, 0.5], ["S", "2m", 0.2563, 0, 0.7275], ["S", "2n", 0.2668, 0.5, 0.2661]], "relaxed_in": "r²SCAN", "starting_structure": "a calculated one from the Alexandria database"}, "ground_state": {"method": "r²SCAN", "program": "dft", "energy_above_hull_meV_per_atom": 39, "magnetic_order": "none"}, "notes_on_the_results": {"notes": ["Every transition is moved up by 0.60 eV, which without the coupling would make the least direct gap 2.23 eV, as in HSE06. The coupling narrows r²SCAN's least direct gap by 0.30 eV, to 1.33 eV, which the shift makes 1.93 eV. It narrows r²SCAN's band gap by 0.28 eV, and the same change turns the 1.49 eV in HSE06 into 1.22 eV.", "The absorption at 589 nm is rough: near that height above the edge, a sum on this k-mesh without the coupling is up to 80% off the converged absorption. The absorption that is given below without the coupling is the converged one.", "Some polarisation reaches 1 per μm at 1.93 eV, and at 2.08 eV all of them do, a spread of 0.16 eV. The first polarisation lies at 9° from c and the last nearly perpendicular to the bc plane, 86° apart.", "Up to 9 eV, the mean ε₂, smoothed, has peaks of 16 at 2.7 eV and 14 at 4.4 eV.", "Light of 589 nm lies above the direct gap, so the index there is the real part of a complex one, which we haven't tested and which can change fast with the wavelength. The mean index rises by 0.3885 from 656 to 486 nm, for an Abbe number of 9.1, which doesn't count, since the crystal absorbs at or near those wavelengths.", "Sunlight (AM1.5G) offers 39.2 mA/cm² above the band gap of 1.22 eV, of which a film 500 nm thick on a mirror, with no reflection at its front, absorbs 15.1 by direct transitions. With only the radiative loss of a perfect absorber with that gap, a film's efficiency would be 12.5%. With so indirect a gap a real film also absorbs with a phonon's help, as silicon does, and could be far more efficient.", "Without the coupling, by the same functional and shift, absorption would reach 1 per μm at 2.38 eV, which is 0.89 eV above its band gap of 1.49 eV; the spread between polarisations would be 0.23 eV; the index at 589 nm would be 3.71; a film's efficiency would be 8.7%."]}, "run_times": {"this_property": ["r²SCAN single point (8 atoms, 54 k-points): 9 s on 4 vCPUs (AMD EPYC).", "HSE06 single point with band energies (8 atoms, 96 k-points, bands at 4 k-points): 27 s on 16 vCPUs (AMD EPYC).", "r²SCAN+SOC single point with band energies (8 atoms, 54 k-points, with a search for the band edges over many further k-points): 16 s on 16 vCPUs (AMD EPYC).", "r²SCAN+SOC single point with independent-particle optics (8 atoms, 378 k-points, 3,024-point k-mesh for the optics, 76 empty bands): 29 min on 16 vCPUs (AMD EPYC).", "r²SCAN single point with independent-particle optics (8 atoms, 378 k-points, 3,024-point k-mesh for the optics, 38 empty bands): 2.6 min on 16 vCPUs (AMD EPYC).", "r²SCAN single point with independent-particle optics (8 atoms, 96 k-points, 38 empty bands): 5.2 min on 4 vCPUs (AMD EPYC).", "Together these used 8.9 vCPU-hours."]}}